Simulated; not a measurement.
{"series": "Capture at the levels of Ga_As–Te_As in zinc-blende GaAs", "what_changes": "the charge", "about": "These values are gathered from the members' own records, and the series may have further members that aren't given here. A pair of members is compared in the methods that have both. The methods disagree on it if two put it in opposite orders, each by more than any stated margin, and it's otherwise too close to tell if one is within that margin. Signs are counted likewise. A percentage is null where the mean size is within the margin. Agreement between methods doesn't show that they're right.", "quantities": [{"quantity": "the level above the valence band, in eV", "methods_and_checks": ["DFT, in supercells of 120 to 224 sites, with the screened hybrid HSE06, r²SCAN with 1/ε∞ of exact exchange (DD-r²SCAN), the middle-range hybrid HISS and plain r²SCAN. Each has its own band edges and its own curves, along the line between the two charges' minima. A small v is a vacancy. HSE06's levels passed their lab check, missing 55 measured ones, mostly in Si, Ge and GaN, by 0.13 eV on average (10% of the gap), while HISS's and r²SCAN's failed it. HSE06's differences within a host missed by 0.14 eV, nearly their own mean size, its only three in oxides were about 0.4 eV too shallow, and no gate oxide or silicon nitride was checked."], "members": [{"member": "(+1/0)", "note": "Its own record has further notes.", "DD-r²SCAN": 0.2, "HISS": 0.42, "r²SCAN": 0.06}, {"member": "(0/-1)", "HSE06": 0.55, "DD-r²SCAN": 0.55, "HISS": 0.69, "r²SCAN": 0.37}]}, {"quantity": "the mean of the two charges' relaxation energies, in eV", "methods_and_checks": ["DFT, in supercells of 120 to 224 sites, with the screened hybrid HSE06, r²SCAN with 1/ε∞ of exact exchange (DD-r²SCAN), the middle-range hybrid HISS and plain r²SCAN. Each has its own band edges and its own curves, along the line between the two charges' minima. A small v is a vacancy. These missed their lab check: 20 in HSE06, mostly in GaN, were too large by 0.17 eV on average (53% of their mean), as an offset and not a factor, though changes within a host were good to 28%."], "members": [{"member": "(+1/0)", "note": "Its own record has further notes."}, {"member": "(0/-1)"}]}, {"quantity": "the classical barrier to capturing an electron, in eV, where the level is in the gap and the curves give one under 2.5", "methods_and_checks": ["DFT, in supercells of 120 to 224 sites, with the screened hybrid HSE06, r²SCAN with 1/ε∞ of exact exchange (DD-r²SCAN), the middle-range hybrid HISS and plain r²SCAN. Each has its own band edges and its own curves, along the line between the two charges' minima. A small v is a vacancy. These missed their lab check: half of 16 in HSE06 were 0.12 to 2.3 eV where the measured activation energy is under 0.09, so a high one doesn't show that the real capture is slow."], "members": [{"member": "(+1/0)", "note": "Its own record has further notes. HSE06's and DD-r²SCAN's rest on an extended curve."}, {"member": "(0/-1)"}]}, {"quantity": "the classical barrier to capturing a hole, in eV, where the level is in the gap and the curves give one under 2.5", "methods_and_checks": ["DFT, in supercells of 120 to 224 sites, with the screened hybrid HSE06, r²SCAN with 1/ε∞ of exact exchange (DD-r²SCAN), the middle-range hybrid HISS and plain r²SCAN. Each has its own band edges and its own curves, along the line between the two charges' minima. A small v is a vacancy. These missed their lab check: half of 16 in HSE06 were 0.12 to 2.3 eV where the measured activation energy is under 0.09, so a high one doesn't show that the real capture is slow."], "members": [{"member": "(+1/0)", "note": "Its own record has further notes. HSE06's, DD-r²SCAN's and HISS's rest on an extended curve.", "HSE06": 0.01, "DD-r²SCAN": 0.01, "HISS": 0.02, "r²SCAN": 0.0}, {"member": "(0/-1)", "note": "HSE06's, DD-r²SCAN's, HISS's and r²SCAN's rest on an extended curve."}]}]}